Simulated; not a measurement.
{"material": "amorphous Ge₄₀Se₃₉S₂₁", "nominal_atomic_percent": {"Ge": 40.0, "S": 21.0, "Se": 39.0}, "how_its_cells_were_made": "A learned potential (a NEP) cooled 6 melts of about 100 atoms (starting temperature 1200 K) at 0.7 K/ps, under 0.3 GPa, and another, PET-MAD, annealed them. VASP, in r²SCAN+rVV10 without spin, then relaxed each glass's atoms and volume at 0 K. The melts were cooled under a load, which was chosen to bring six trial glasses near their measured densities. So fast a quench leaves more disorder than a real glass has, and the composition may really crystallise or unmix.", "cell": "Number 3 of 6. One cell's values scatter about the glass's.", "atoms_in_the_cell": {"Ge": 40, "S": 21, "Se": 39}, "structure": {"method": "A learned potential's quench, last relaxed in r²SCAN+rVV10 by our DFT code.", "cubic_cell_side_angstrom": 13.939, "positions_angstrom": {"Ge": [[12.78, 0.01, 12.3], [4.46, 12.09, 6.43], [4.86, 6.65, 9.69], [10.39, 13.8, 9.73], [6.02, 7.18, 3.13], [11.15, 7.0, 11.87], [13.26, 4.96, 10.02], [2.08, 1.82, 12.9], [5.28, 0.51, 13.24], [3.39, 3.31, 3.78], [1.75, 4.41, 6.58], [3.49, 6.62, 3.73], [13.01, 5.44, 0.4], [1.65, 0.88, 6.93], [13.31, 8.36, 0.54], [8.69, 11.11, 8.0], [2.79, 13.04, 1.41], [9.55, 3.71, 5.4], [10.93, 12.49, 1.04], [7.48, 1.15, 5.85], [12.08, 10.87, 6.33], [13.04, 4.85, 3.77], [0.85, 10.9, 3.91], [9.63, 9.6, 1.03], [0.23, 7.83, 5.43], [13.69, 12.59, 9.1], [8.47, 8.84, 4.69], [10.32, 5.27, 8.61], [2.3, 9.03, 8.97], [5.94, 10.62, 3.04], [8.01, 5.32, 11.53], [3.76, 9.03, 11.96], [11.06, 1.6, 3.28], [4.97, 3.71, 12.23], [6.16, 9.51, 8.75], [4.77, 0.47, 4.02], [7.54, 1.8, 10.94], [4.54, 9.79, 0.57], [7.11, 3.76, 3.34], [1.08, 9.82, 1.66]], "S": [[0.63, 6.72, 3.57], [6.05, 12.45, 4.75], [3.35, 4.89, 2.2], [0.82, 6.69, 13.87], [13.47, 12.1, 11.28], [8.21, 8.93, 8.03], [6.02, 8.99, 4.72], [9.02, 7.08, 12.5], [11.95, 4.95, 12.35], [11.56, 3.57, 9.24], [2.94, 8.58, 1.79], [5.53, 2.56, 0.11], [9.64, 3.66, 3.15], [5.93, 5.72, 12.37], [1.81, 13.23, 8.68], [11.6, 10.63, 2.07], [12.79, 13.72, 0.54], [13.08, 10.55, 8.29], [1.7, 9.53, 5.49], [6.96, 1.38, 3.55], [10.71, 0.61, 11.79]], "Se": [[13.19, 12.37, 4.89], [6.37, 11.89, 8.39], [8.35, 6.68, 3.4], [10.14, 1.47, 5.81], [9.55, 11.54, 13.38], [4.48, 8.32, 7.63], [6.12, 8.63, 10.94], [7.25, 3.82, 5.97], [3.37, 0.13, 11.88], [5.19, 13.04, 1.18], [1.95, 1.33, 1.3], [1.63, 11.49, 0.05], [5.5, 2.71, 10.15], [8.82, 3.27, 12.33], [10.61, 5.64, 6.28], [12.27, 9.0, 12.38], [6.32, 8.21, 0.93], [8.38, 10.75, 2.94], [8.64, 1.25, 8.91], [11.91, 8.66, 5.46], [11.61, 7.12, 9.49], [8.0, 5.36, 9.13], [3.95, 4.88, 5.85], [2.46, 12.68, 3.74], [9.53, 0.09, 2.17], [1.76, 3.0, 8.43], [13.34, 3.53, 1.59], [2.65, 4.08, 12.37], [9.8, 11.52, 10.03], [9.88, 11.84, 6.09], [7.22, 13.72, 12.15], [4.28, 0.66, 6.63], [2.61, 7.11, 10.68], [11.6, 6.99, 1.53], [0.05, 1.96, 11.71], [0.63, 6.41, 7.34], [0.83, 3.23, 4.72], [12.23, 0.31, 8.3], [3.17, 10.79, 10.45]]}}, "density": {"method": "The volume that VASP's r²SCAN+rVV10 gave after the learned potential's quench.", "known_error": "It was about 4% under the measured density in 32 chalcogenide glasses and films.", "g_per_cm3": 4.08}, "thermal_conductivity": {"method": "Calculated by the harmonic theory of Allen and Feldman, in r²SCAN+rVV10 without spin, by our plane-wave PAW DFT code. That relaxed the cell's atoms again at its volume, to 0.003 eV/Å, and found its force constants by perturbation theory, at 300 eV and Γ. They were interpolated to 4×4×4 wavevectors, with the long-ranged forces of the Born charges. A mode's diffusivity sums its couplings to the others by the heat flux, and we gave that sum's delta function a Gaussian's standard deviation of 0.47 meV, which is four spacings of the lower half of the modes. The modes have Bose–Einstein statistics, and the structure is frozen at every temperature. Anharmonicity, the long free paths of sound waves, any electrons' heat and a film's interfaces are left out.", "known_error": "It usually reads low, and it failed its check on changes. For about 35 chalcogenide glasses and films at room temperature, it gave a median of about 0.75 of the measured value, and 0.6 to 1.15 for eight in ten. Most bulk selenides read about 0.7, as did Ge₂Sb₂Te₅, the best-measured film, while one laboratory's films and two Te-rich glasses mostly read high. It followed the changes among bulk Ge–Ga–Se glasses, but among like tellurides it did worse than assuming none. Other temperatures are unchecked, and many such glasses soften or crystallise below 600 K.", "cautions": ["Some of these results are doubtful; see the notes after them."], "at_300_k_w_per_m_k": 0.18, "along_x_y_and_z_at_300_k_w_per_m_k": [0.197, 0.177, 0.166], "by_temperature_w_per_m_k": {"100 K": 0.157, "150 K": 0.17, "200 K": 0.175, "250 K": 0.178, "300 K": 0.18, "400 K": 0.182, "500 K": 0.183, "600 K": 0.183}, "notes_on_the_results": {"cautions": ["In this cell, some interpolated modes away from Γ are imaginary, and are left out."]}}, "dielectric_response": {"method": "Perturbation theory in r²SCAN+rVV10 by our DFT code, on one shifted k-point, with the ions' part from the harmonic modes at Γ. One soft mode can dominate that part in a cell.", "known_error": "These weren't checked against measurements, and defect levels in a quenched cell's gap can inflate them. In 99 chalcogenide cells the electronic constant was a median 6% above that of a method in VASP, and the static one 9%.", "electronic_dielectric_constant": 7.76, "static_dielectric_constant": 14.4, "mean_born_charges_e": {"Ge": 2.38, "S": -1.83, "Se": -1.46}}, "run_times": ["r²SCAN+rVV10 relaxation, perturbation theory with a field and Allen–Feldman sums in our DFT code (100 atoms): 926 s on 16 vCPUs (AMD EPYC)."]}